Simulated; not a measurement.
{"formula": "TaO(PO4)", "space_group": "Pnma", "property": "effective masses", "method": {"name": "r²SCAN without spin–orbit coupling or phonons, as the bare bands' conductivity masses, averaged over each edge's carriers at 300 K", "program": "The DFT code and BoltzTraP2 26.3.1", "known_error": "In our tests against HSE06 with spin–orbit coupling, r²SCAN's mean masses were 8% off for the electrons of 12 semiconductors and 13% off for the holes of nine, which were mostly too light."}, "notes": ["A carrier's mass is the harmonic mean over directions.", "The distance to the next band is the least at one k-point, among the states within 0.1 eV of the edge.", "Spin–orbit coupling on its heavy atoms can change the masses markedly.", "Coordinates of k are in the reciprocal axes of the conventional cell.", "The remaining notes are on the crystal's structure and ground state.", "In a wide-gap oxide of Ti, V, Nb, Ta, Mo or W, the gap in r²SCAN is typically 0 to 15% below the measured edge of absorption, by our tests."], "structure": {"cell": {"a": 11.329, "b": 5.366, "c": 6.721}, "sites": [["Ta", "4c", 0.0625, 0.25, 0.1684], ["P", "4c", 0.346, 0.25, 0.9724], ["O", "4a", 0, 0, 0], ["O", "4c", 0.215, 0.25, 0.0295], ["O", "4c", 0.4186, 0.25, 0.1647], ["O", "8d", 0.1278, 0.5155, 0.3533]], "relaxed_in": "r²SCAN", "starting_structure": "a calculated one from the Materials Project"}, "values": {"electron_mass_mₑ": 1.0, "electron_masses_by_direction_mₑ": {"along b": 0.36, "along c": 13, "along a": 21}, "electron_density_of_states_mass_mₑ": 2.8, "effective_density_of_conduction_states_at_300_K_per_cm3": 1.2e+20, "conduction_bottom_at": "Γ", "distance_to_the_next_conduction_band_eV": 0.0, "hole_mass_mₑ": 2.5, "hole_masses_by_direction_mₑ": {"along b": 0.95, "along c": 10, "along a": 20}, "hole_density_of_states_mass_mₑ": 6.7, "effective_density_of_valence_states_at_300_K_per_cm3": 4.3e+20, "valence_top_at": "zone-boundary point k = (0.5, 0, 0.5)", "distance_to_the_next_valence_band_eV": 0.0}, "ground_state": {"method": "r²SCAN", "program": "dft", "energy_above_hull_meV_per_atom": 0, "magnetic_order": "none"}, "notes_on_the_results": {"notes": ["The valence band comes within 0.02 eV of its top at Γ too.", "Two bands meet at the valence top.", "The remaining notes are on the crystal's structure and ground state.", "The crystal's relaxation began in space group P2_1/m with 28 atoms in the primitive cell, and ended within 0.03 Å of the higher symmetry of space group Pnma."]}, "run_times": {"this_property": ["r²SCAN single point with band energies, 6 runs (28 atoms, 24 k-points): from 8 s (bands at 42 k-points) to 27 s (bands at 320 k-points) on 16 vCPUs (AMD EPYC), summing to 2.0 min.", "BoltzTraP2, band interpolation and Boltzmann transport (28 atoms, 8 bands, 662 irreducible k-points): 16 s on 4 vCPUs (AMD EPYC).", "Together these used 33 vCPU-minutes."]}}